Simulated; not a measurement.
{"formula": "YV0.25Al0.75O3", "space_group": "Pnma", "property": "random alloy", "of": {"alloy": "YV1-xAlxO3", "x": 0.75}, "method": {"name": "r²SCAN+U (U = 1 eV on V) on a special quasirandom cell of 80 atoms, at 0 K and without the entropy of mixing; the gap is HSE06's without spin–orbit coupling, from that cell's highest filled level to its lowest empty one", "program": "The DFT code, and icet 4.0 for the arrangement", "known_error": "In our tests on seven magnetic oxides of Ti or V, HSE06's gap was 0.9 to 2.2 eV wider than the measured one."}, "notes": ["The gap is that of one small arrangement, whose outermost levels may lie on a few atoms, so it can differ in a larger cell.", "In our tests two codes' mixing energies differed by up to 1.3 meV per atom, which here would be 0.03 eV in the interaction parameter.", "r²SCAN+U can choose the wrong magnetic order for an end member, or give one to a crystal that really has none.", "The cell holds only 4 V atoms, so it is a rough stand-in for a random alloy.", "The distances are means over each shared site's 6 nearest atoms.", "The formation energy is relative to hcp Y (ferromagnetic in r²SCAN, unlike the real metal; the moments lower that metal by about 40 meV per Y atom), fcc Al, V's fitted energy and O₂'s fitted energy."], "caution": "Some of these results are doubtful; see the notes after them.", "values": {"band_gap_eV": 2.94, "mixing_energy_meV_per_atom": 8.4, "interaction_parameter_eV_per_shared_site": 0.225, "formation_energy_eV_per_atom": -3.608, "net_spin_moment_μB_per_atom": 0.1, "mean_sizes_of_spin_moments_in_atomic_spheres_μB": {"V": 1.48}, "density_g_per_cm3": 5.39, "volume_Å3_per_atom": 10.47, "volume_above_vegards_law_percent": 0.2, "mean_nearest_neighbour_distances_Å": {"V–O": 2.0, "Al–O": 1.92}}, "structure": {"cell": {"a": 5.419, "b": 7.42, "c": 5.208}, "sites": [["Y", "4c", 0.0592, 0.25, 0.4853], [{"V": 0.25, "Al": 0.75}, "4a", 0, 0, 0], ["O", "4c", 0.4733, 0.25, 0.5921], ["O", "8d", 0.2024, 0.548, 0.7016]], "relaxed_in": "r²SCAN+U", "starting_structure": "one between the relaxed YVO3 and YAlO3, both begun in the structure of YVO3, which is a measured one from the Crystallography Open Database"}, "ground_state": {"method": "r²SCAN+U", "program": "dft", "energy_above_hull_meV_per_atom": 8}, "notes_on_the_results": {"notes": ["Those differ slightly, which adds to the error of any difference between the runs, and can by itself fail a check.", "The cell's spins were started in the ferromagnetic order that was found for YVO3, with its ions' orbitals filled as in the end members. No other start was tried, so a lower state may exist, and a real alloy's spins may be disordered. The mixing energy is taken from each end member's own lowest state, which for YAlO3 has no moments.", "The structure is the supercell's average, in YVO3's symmetry, and the atoms lie up to 0.11 Å from its sites. A learned potential took the relaxation's first steps, and DFT finished it."]}, "run_times": {"this_property": ["r²SCAN+U single point, 12 runs (20 atoms): from 7 s (90 k-points, light settings) to 74 s (192 k-points, spin-polarised) on 4 vCPUs, summing to 6.8 min.", "r²SCAN+U single point, 21 runs (spin-polarised): from 14 s (20 atoms, 90 k-points, light settings) to 2.0 min (40 atoms, 48 k-points, light settings) on 16 vCPUs, summing to 20 min.", "r²SCAN+U search for the lowest filling of the orbitals, 2 runs (20 atoms, 18 k-points, spin-polarised, light settings): 43 s to 5.8 min each on 4 vCPUs (Intel Xeon).", "r²SCAN+U relaxation, 2 runs (20 atoms, spin-polarised): 73 s (90 k-points, 4 steps) and 84 s (36 k-points, 8 steps) on 4 vCPUs.", "r²SCAN+U relaxation (40 atoms, 24 k-points, spin-polarised, 5 steps): 6 s on one H100 GPU.", "r²SCAN+U single point with band energies (20 atoms, 200 k-points, bands at 118 k-points, spin-polarised): 41 s on 16 vCPUs (AMD EPYC).", "r²SCAN+U single point with band energies (20 atoms, 200 k-points, bands at 24 k-points, spin-polarised): 64 s on 4 vCPUs (Intel Xeon Platinum 8375C).", "The learned potential PET-MAD, first guess at the structure, which DFT may not use (20 atoms): 12 s on 4 vCPUs (AMD EPYC).", "r²SCAN single point, 3 runs (20 atoms): from 13 s (200 k-points) to 26 s (54 k-points, spin-polarised) on 4 vCPUs (Intel Xeon), summing to 54 s.", "r²SCAN relaxation (20 atoms, 54 k-points, 5 steps): 6 s on 16 vCPUs (Intel Xeon).", "r²SCAN relaxation (20 atoms, 36 k-points, 6 steps): 27 s on 4 vCPUs (Intel Xeon).", "r²SCAN single point with band energies, 2 runs (20 atoms, 200 k-points): 8 s (bands at 12 k-points) and 14 s (bands at 80 k-points) on 16 vCPUs (Intel Xeon).", "The learned potential PET-OMat, relaxations of the shaken end members, with the choice of their supercell (80 atoms): 57 s on 4 vCPUs (AMD EPYC).", "icet and the learned potential PET-OMat, search for a special quasirandom structure, and its relaxation to start DFT from (80 atoms): 29 s on 4 vCPUs (Intel Xeon).", "r²SCAN+U relaxation, 2 runs (80 atoms, spin-polarised): 8.0 min (3×3×3 k-mesh, 5 steps) and 51 min (48 k-points, 8 steps) on 16 vCPUs.", "r²SCAN+U single point (80 atoms, 48 k-points, spin-polarised): 15 min on 16 vCPUs (Intel Xeon).", "r²SCAN+U single point with band energies, 2 runs (80 atoms, 48 k-points, bands at 36 k-points, spin-polarised): 21 to 27 min each on 16 vCPUs (Intel Xeon).", "r²SCAN+U single point with band energies, with its SCF unconverged (80 atoms, 48 k-points, bands at 36 k-points, spin-polarised): 1.8 h on 16 vCPUs (Intel Xeon).", "r²SCAN+U single point with band energies, 2 runs (80 atoms, 48 k-points, spin-polarised): 39 min (bands at 29 k-points) and 39 min (bands at 36 k-points) on 32 vCPUs (Intel Xeon).", "HSE06 single point (80 atoms, 8 k-points, spin-polarised): 6.0 min on 32 vCPUs (Intel Xeon).", "Together these used 114 vCPU-hours and 6 s of an H100.", "Its runs, timed or not, include those on its pure end members."]}}